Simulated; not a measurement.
{"formula": "LaGdIn6", "space_group": "P4/mmm", "property": "relaxed structure and formation energy", "method": {"name": "r²SCAN", "program": "dft", "known_error": "On alloys and other crystals with few anions or none in our tests, it missed measured formation enthalpies by 0.05 eV per atom and volumes by 1.5% on average. Its competing phases and elements may have used any of our builds. Put on one zero, their energies agreed within 0.13 meV per atom in nine of ten, but about one magnetic run in fifty ended in another state."}, "notes": ["A learned potential took the relaxation's first steps, and DFT finished it. No distortion of lower symmetry was looked for, except any that an order of spins or orbitals brings, so the crystal may be unstable against one.", "The hull is built from a list of measured and predicted phases of these elements, in the same method. Most of those were relaxed by a learned potential and then loosely by DFT, which in a few left the potential's cell as it was.", "The states at the Fermi level are averaged over about 0.1 eV.", "A label such as In1 counts that element's sites, in the structure's order.", "The formation energy is relative to double hcp La, ferromagnetic hcp Gd and tetragonal In.", "Our list of phases has no other structure of this formula, so none was compared.", "r²SCAN can choose the wrong magnetic order in a metal."], "structure": {"cell": {"a": 4.705, "c": 9.384}, "sites": [["La", "1a", 0, 0, 0], ["Gd", "1b", 0, 0, 0.5], ["In", "1c", 0.5, 0.5, 0], ["In", "1d", 0.5, 0.5, 0.5], ["In", "4i", 0, 0.5, 0.2567]], "relaxed_in": "r²SCAN", "before_relaxation": {"source": "a guess, made by putting other elements into another crystal's structure, and relaxing or resizing it with learned potentials", "space_group": "P4/mmm", "cell": {"a": 4.708, "c": 9.401}, "sites": [["La", "1a", 0, 0, 0], ["Gd", "1b", 0, 0, 0.5], ["In", "1c", 0.5, 0.5, 0], ["In", "1d", 0.5, 0.5, 0.5], ["In", "4i", 0, 0.5, 0.2568]]}}, "values": {"formation_energy_eV_per_atom": -0.557, "energy_above_hull_meV_per_atom": 6, "cohesive_energy_eV_per_atom": 3.35, "band_gap_eV": 0.0, "states_at_fermi_level_per_eV_per_atom": 0.52, "unenhanced_sommerfeld_coefficient_mJ_per_K2_per_mol_of_atoms": 1.22, "density_g_per_cm3": 7.87, "volume_Å3_per_atom": 25.97, "magnetic_order": "antiferromagnetic", "kind_of_order_is_decided_in_this_method": true, "net_moment_μB_per_formula_unit": 0.0, "dimensions_of_bonding": 3, "is_polar": false, "nearest_neighbours_Å": {"Gd–In": 3.28, "In–In": 3.28, "La–In": 3.33}, "neighbours": {"La": "12 In (4 at 3.33 and 8 at 3.37 Å) [cuboctahedron]", "Gd": "12 In (8 at 3.28 and 4 at 3.33 Å) [cuboctahedron]", "In1": "4 La at 3.33 Å and 8 In at 3.37 Å [cuboctahedron]", "In2": "8 In at 3.28 Å and 4 Gd at 3.33 Å [cuboctahedron]", "In3": "2 Gd at 3.28 Å, 8 In (2 at 3.28, 4 at 3.33 and 2 at 3.37 Å) and 2 La at 3.37 Å [cuboctahedron]"}, "lowest_mixture_of_other_formulas": [{"formula": "GdIn3", "space_group": "Pm-3m", "share_of_atoms": 0.5, "formation_energy_eV_per_atom": -0.528, "structure_is_from": "the Materials Project"}, {"formula": "LaIn3", "space_group": "P6_3/mmc", "share_of_atoms": 0.5, "formation_energy_eV_per_atom": -0.598, "structure_is_by_analogy": true}], "energy_above_that_mixture_meV_per_atom": 6}, "notes_on_the_results": {"notes": ["The relaxed crystal is itself among the listed phases, one built by analogy with a form of LaCeIn₆."]}, "run_times": {"relaxation_and_ground_state": ["The learned potential PET-OMat, first guess at the structure, which DFT may not use (8 atoms): 9 s on 4 vCPUs (AMD EPYC).", "r²SCAN single point, 5 runs (8 atoms, spin-polarised): from 19 s (75 k-points) to 41 s (432 k-points) on 4 vCPUs (Intel Xeon), summing to 2.1 min.", "r²SCAN single point, 6 runs (16 atoms, spin-polarised): from 6 s (108 k-points, light settings) to 39 s (216 k-points) on 16 vCPUs, summing to 88 s.", "r²SCAN relaxation (8 atoms, 192 k-points, spin-polarised, 4 steps): 12 s on 16 vCPUs (Intel Xeon).", "r²SCAN single point with band energies (16 atoms, 216 k-points, bands at 129 k-points, spin-polarised): 46 s on 16 vCPUs (Intel Xeon).", "Together these used 48 vCPU-minutes."]}}